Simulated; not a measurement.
{"formula": "SrLaCoO4", "space_group": "I4mm", "property": "electric field gradients and quadrupole couplings", "method": {"name": "r²SCAN+U (U = 2.3 eV on Co)", "program": "dft", "known_error": "In our tests on 74 crystals, none a known magnet or with a U, 83 quadrupole couplings lay typically 10% from the measured ones, but small ones can be far off, and in four salts with nearly degenerate d orbitals Fe's Mössbauer splittings were mostly 1.6 to 3 times too large."}, "notes": ["The gradients are for atoms at rest. Vzz is the tensor's principal value of largest size. A coupling is the size of eQVzz/h, for the isotope's tabulated quadrupole moment Q (Stone, IAEA, INDC(NDS)-0833, 2021). A site's number counts its element's sites in the structure's order.", "The remaining notes are on the crystal's structure and ground state.", "In a compound of low-spin Fe, Co or Ni without moments, the gap in r²SCAN+U can be too wide as well as too narrow."], "values": {"sites": {"Sr": {"Vzz_1e21_V_per_m2": -2.16, "asymmetry": 0.0, "isotope": "87Sr", "quadrupole_coupling_size_MHz": 15.9, "highest_NQR_line_MHz": 2.65}, "La": {"Vzz_1e21_V_per_m2": -8.43, "asymmetry": 0.0, "isotope": "139La", "quadrupole_coupling_size_MHz": 42.0, "highest_NQR_line_MHz": 9.0}, "Co": {"Vzz_1e21_V_per_m2": -0.56, "asymmetry": 0.0, "Vzz_axis": "along c (towards a neighbouring O)", "isotope": "59Co", "quadrupole_coupling_size_MHz": 5.73, "highest_NQR_line_MHz": 1.23}, "O1": {"Vzz_1e21_V_per_m2": 6.55, "asymmetry": 0.0, "isotope": "17O", "quadrupole_coupling_size_MHz": 4.05, "highest_NQR_line_MHz": 1.22}, "O2": {"Vzz_1e21_V_per_m2": 4.66, "asymmetry": 0.0, "isotope": "17O", "quadrupole_coupling_size_MHz": 2.89, "highest_NQR_line_MHz": 0.866}, "O3": {"Vzz_1e21_V_per_m2": 11.2, "asymmetry": 0.02, "isotope": "17O", "quadrupole_coupling_size_MHz": 6.92, "highest_NQR_line_MHz": 2.08}}}, "structure": {"cell": {"a": 3.801, "c": 12.308}, "sites": [["Sr", "2a", 0, 0, 0], ["La", "2a", 0, 0, 0.2797], ["Co", "2a", 0, 0, 0.6352], ["O", "2a", 0, 0, 0.4755], ["O", "2a", 0, 0, 0.7988], ["O", "4b", 0, 0.5, 0.1455]], "relaxed_in": "r²SCAN+U (U = 2.3 eV on Co)", "starting_structure": "a calculated one from the Materials Project"}, "ground_state": {"method": "r²SCAN+U", "program": "dft", "energy_above_hull_meV_per_atom": 6, "magnetic_order": "none"}, "notes_on_the_results": {"notes": ["By Löwdin's projections, Co's d orbitals hold 7.26 electrons, and dxy + dx²−y² − (dxz + dyz)/2 − dz² is −0.06, with z along the axis of Vzz. These counts move charge from anions to cations, so they compare only between sites with like neighbours, and to about 0.03 electron. A positive imbalance makes Vzz more positive, but uneven p orbitals, which aren't counted, often outweigh it.", "The remaining notes are on the crystal's structure and ground state.", "The crystal lies 6 meV per atom above another structure of this formula, one from our own calculations in space group C2/m."]}, "run_times": {"this_property": ["r²SCAN+U single point with electric field gradients (7 atoms, 400 k-points): 16 s on 4 vCPUs (AMD EPYC).", "r²SCAN+U single point (7 atoms, 400 k-points): 18 s on 4 vCPUs (AMD EPYC).", "Together these used 2.3 vCPU-minutes."]}}